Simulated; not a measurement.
{"film": "amorphous In–Ga oxide (In:Ga = 1:2)", "defect": "an oxygen vacancy", "method": "Plane-wave PAW DFT in VASP 6.6.1, with the potentials In_d, Ga_d_GW, Zn, O and H, at 450 eV, in a periodic amorphous cell of about 72 metal atoms, made self-consistent at the one k-point (¼, ¼, ¼). Each run begins with a rough one in PBEsol, which in a charged cell gives a BRMIX warning, as it starts from neutral atoms. Every run is a single point at a structure that r²SCAN relaxed in our DFT code, in a cell that a learned potential had quenched. A defect's structure is a minimum from a search about one site. It needn't be the lowest there, nor its charge the stable one. The cell has one defect for about 100 O, and a uniform background cancels any charge. Its O are matched to the perfect film's by the least movement, which also names any vacant site, and a distance from the defect is from the nearest of that site and its H. The O K edge is the absorption of X-rays by one O's 1s electron, in the dipole approximation, as the mean of three polarisations. The cell is made self-consistent, without spin, with a whole 1s electron or half of one taken from that O and from the cell, in the meta-GGA r²SCAN or LAK. With that density held, the empty levels are found at four special k-points. A line's energy is its level, plus the cost in total energy of the whole hole in the same functional, plus one constant for each method, which puts crystalline ZnO's highest peak at 537.6 eV, the median of seven published spectra, which span 1.1 eV. Lines are Gaussians, 1 eV wide at half height, and there are no vibrations or excitations of a second electron. Everything is for 528 to 548 eV. The edge is where the cross-section first reaches 0.25 Mb, the mean energy is weighted by it, and a peak is a maximum that stands out by 3% of the highest. An initial-state shift is the depth of r²SCAN's 1s level with no hole, less the mean in the perfect cell. For that, the levels of the half of the atoms that lie furthest from the defect are aligned with the perfect cell's. The O is the hydroxyl's, or at a vacancy the one within 4 Å whose level the vacancy changes most, up or down. It's compared with the O at the same site of the perfect film. A film's spectrum would be the mean over all its O. In, Ga and Zn count as bonded to O within 2.65, 2.35 and 2.5 Å, and to H within 2.45, 2.2 and 2.25, and H to O within 1.3.", "film's_making": "The film is modelled by 8 cubic, periodic and stoichiometric cells of 180 atoms, with no surface and no hydrogen of their own. A learned potential cooled each from a melt, at 10 K/ps from 1,900 to 700 K, at no pressure. r²SCAN relaxed the cells to zero pressure, though a cube keeps a shear stress of about 1 GPa, and aged them: it put a vacancy (neutral, and +2) or a proton at each O, or a hydride beside each metal atom, relaxed, undid that and relaxed again, and kept any form that was over 0.04 eV lower with no O–O or metal–metal bond. A wider search can still find lower ones. A sputtered or ALD film isn't made so, and its structure may differ.", "known_errors": "At three sites in r²SCAN with a whole hole, a 3×3×3 mesh in place of the four k-points changed the cross-section by 1% on average, and moved the edge and peaks by at most 0.1 eV, though a faint peak can come or go. No larger cell was tried, and no second code has repeated a spectrum.", "lab_check": "Six measured peaks of crystalline β-Ga₂O₃, In₂O₃ and Mg(OH)₂ were compared with our nearest ones. On the scale that we had fixed beforehand, from the highest peaks of ZnO and MgO, r²SCAN's with a whole hole were 1.0 eV off on average, or 30% of the peaks' spacing, which misses our bar of 15%. That matched different peaks of MgO, so after seeing the spectra we set the scale here on ZnO alone. On it the miss is 0.5 eV (15%) with a whole hole in either functional, which is no fresh test. Half a hole does as well on the oxides, but gives no separate first peak in the hydroxide. The heights weren't checked, and we found no measured spectrum of a film like these or of a defect.", "series": "O K edges: oxygen vacancies in amorphous In–Ga oxide (In:Ga = 1:2)", "cell": {"name": "cell 2, site 131", "atoms_with_no_defect": "In24 Ga48 O108", "side_Å": 13.1, "film's_density_g/cm³": 5.82}, "charge": "0", "metals_about_the_vacant_site_in_the_perfect_film": "In2Ga2", "atoms_within_4_Å_of_the_defect_or_described_below,_by_their_numbers_in_this_cell,_xyz_in_Å": "the vacant site: 0.00 0.00 0.00; Ga 37: 0.58 0.60 1.23; In 3: 1.52 -0.37 -1.09; In 14: -0.92 -2.10 0.22; Ga 40: -1.40 0.76 -1.89; O 80: 0.09 -0.02 -2.71; O 176: -1.88 -1.34 -1.46; O 146: -2.57 0.84 -0.45; O 101: -0.76 0.49 2.60; O 93: 0.47 2.48 1.24; O 76: -0.26 2.31 -1.63; O 155: 0.96 -2.64 -0.66; O 169: 2.06 0.16 2.30; O 128: -0.33 -2.27 2.17; O 78: 2.48 1.50 -1.69; Ga 64: -0.37 3.35 -0.10; O 77: 3.23 -1.23 0.03; O 106: -2.93 -1.86 0.96; Ga 38: -1.40 -1.12 3.21; Ga 71: -3.57 -0.84 -0.48; Ga 45: 2.52 -3.02 0.36; Ga 59: -3.24 2.29 0.43; O 166: 2.74 -1.08 -2.69", "O": "atom 176", "is": "the most changed O within 4 Å", "neighbours_(and_how_many_O_each_metal_has)": "Ga at 2.02 Å (5 O), In at 2.07 Å (5 O), In at 2.11 Å (5 O), Ga at 2.20 Å (5 O)", "from_the_defect_Å": 2.73, "in_the_perfect_film": "Ga at 2.03 Å (5 O), In at 2.08 Å (5 O), In at 2.11 Å (6 O), Ga at 2.12 Å (6 O)", "moved_from_there_Å": 0.02, "initial-state_shift_in_r²SCAN_eV": -0.17, "of_which_the_change_from_the_perfect_film_eV": 0.28, "absorption_in_the_perfect_film": {"cross-section_in_Mb_at_every_0.5_eV_from_528_eV": {"r²SCAN, whole hole": "0.00 0.00 0.00 0.00 0.01 0.05 0.12 0.21 0.33 0.46 0.62 0.74 0.82 0.82 0.83 0.84 0.68 0.50 0.40 0.40 0.47 0.60 0.74 0.83 0.88 0.89 0.90 0.84 0.69 0.57 0.49 0.45 0.46 0.46 0.40 0.36 0.36 0.35 0.33 0.32 0.29", "r²SCAN, half a hole": "0.00 0.00 0.00 0.01 0.03 0.08 0.14 0.23 0.36 0.50 0.60 0.71 0.83 0.87 0.91 0.96 0.79 0.54 0.44 0.45 0.50 0.60 0.76 0.88 0.93 1.04 1.16 1.08 0.91 0.78 0.67 0.62 0.60 0.55 0.49 0.47 0.45 0.43 0.42 0.37 0.32", "LAK, whole hole": "0.00 0.00 0.00 0.00 0.01 0.06 0.14 0.23 0.33 0.46 0.58 0.70 0.79 0.78 0.80 0.82 0.69 0.48 0.37 0.38 0.45 0.57 0.69 0.78 0.84 0.86 0.86 0.81 0.70 0.57 0.48 0.45 0.46 0.45 0.40 0.38 0.38 0.34 0.32 0.30 0.27"}, "peaks_in_eV_(and_Mb)": {"r²SCAN, whole hole": "535.3 (0.85), 540.9 (0.90)", "r²SCAN, half a hole": "535.4 (0.96), 541.1 (1.16)", "LAK, whole hole": "535.4 (0.83), 540.7 (0.86)"}, "edge_eV": {"r²SCAN, whole hole": 531.68, "r²SCAN, half a hole": 531.57, "LAK, whole hole": 531.62}, "mean_energy_eV": {"r²SCAN, whole hole": 539.03, "r²SCAN, half a hole": 539.32, "LAK, whole hole": 539.03}}, "absorption_with_the_defect": {"cross-section_in_Mb_at_every_0.5_eV_from_528_eV": {"r²SCAN, whole hole": "0.00 0.00 0.00 0.00 0.00 0.04 0.12 0.27 0.52 0.82 0.87 0.71 0.67 0.75 0.74 0.62 0.54 0.53 0.51 0.48 0.46 0.49 0.58 0.65 0.70 0.79 0.86 0.77 0.64 0.54 0.47 0.43 0.45 0.47 0.47 0.45 0.42 0.41 0.39 0.38 0.35", "r²SCAN, half a hole": "0.00 0.00 0.00 0.00 0.02 0.07 0.16 0.30 0.57 0.87 0.90 0.78 0.77 0.81 0.82 0.74 0.68 0.60 0.55 0.52 0.52 0.56 0.64 0.69 0.77 0.94 1.02 0.93 0.81 0.70 0.59 0.57 0.57 0.55 0.55 0.53 0.51 0.49 0.48 0.44 0.41", "LAK, whole hole": "0.00 0.00 0.00 0.00 0.01 0.05 0.15 0.29 0.55 0.82 0.80 0.65 0.66 0.72 0.68 0.59 0.55 0.54 0.48 0.44 0.43 0.47 0.56 0.62 0.67 0.76 0.82 0.74 0.63 0.54 0.45 0.42 0.45 0.48 0.47 0.45 0.43 0.41 0.38 0.36 0.33"}, "peaks_in_eV_(and_Mb)": {"r²SCAN, whole hole": "532.8 (0.89), 534.7 (0.77), 541.0 (0.86), 544.5 (0.47)", "r²SCAN, half a hole": "532.8 (0.93), 534.8 (0.83), 540.9 (1.02)", "LAK, whole hole": "532.7 (0.85), 534.5 (0.72), 540.9 (0.82), 544.5 (0.48)"}, "edge_eV": {"r²SCAN, whole hole": 531.45, "r²SCAN, half a hole": 531.34, "LAK, whole hole": 531.39}, "mean_energy_eV": {"r²SCAN, whole hole": 538.97, "r²SCAN, half a hole": 539.12, "LAK, whole hole": 538.97}}, "change_from_the_perfect_film_eV": {"edge": {"r²SCAN, whole hole": -0.23, "r²SCAN, half a hole": -0.23, "LAK, whole hole": -0.23}, "mean energy": {"r²SCAN, whole hole": -0.06, "r²SCAN, half a hole": -0.2, "LAK, whole hole": -0.07}}, "run_times": ["r²SCAN ground state, with core levels and field gradients, in VASP, 2 runs (179 to 180 atoms): 766 to 780 s each on 16 vCPUs (AMD EPYC).", "r²SCAN single point with a core hole, and its absorption at that density, in VASP, 2 runs (179 to 180 atoms): 3,228 to 3,310 s each on 16 vCPUs (AMD EPYC, Intel Xeon).", "r²SCAN single point with half a core hole, and its absorption at that density, in VASP, 2 runs (179 to 180 atoms): 2,022 to 2,805 s each on 16 vCPUs (Intel Xeon).", "LAK single point with a core hole, and its absorption at that density, in VASP, 2 runs (179 to 180 atoms): 2,743 to 2,878 s each on 16 vCPUs (AMD EPYC, Intel Xeon).", "LAK ground state, with core levels and field gradients, in VASP, 2 runs (179 to 180 atoms): 739 to 977 s each on 16 vCPUs (AMD EPYC)."]}